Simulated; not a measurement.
{"formula": "YbRe2O8", "space_group": "P-3m1", "property": "refractive index and optical absorption", "method": {"name": "r²SCAN+rVV10 by independent particles, moved to HSE06's gap, without excitons, local fields, phonons or spin–orbit coupling", "program": "dft", "known_error": "We have no test on compounds of ytterbium, and in our tests on 54 other crystals with direct gaps over 1.2 eV, it missed the refractive index measured below the gap by 3% on average."}, "notes": ["The onsets share the error of HSE06's gap. In our tests on two compounds of divalent ytterbium, HSE06's gap without spin–orbit coupling was 0.3 and 0.85 eV narrower than the measured one.", "HSE06 puts ytterbium's filled 4f levels too high, so a gap that starts from them is too narrow, and far too narrow with the coupling.", "The remaining notes are on the crystal's structure and ground state.", "r²SCAN binds trivalent Yb too weakly, by about 0.6 eV for each Yb atom beyond its usual error, and divalent YbCl₂ by 0.4, in our tests against measurement.", "r²SCAN puts ytterbium's filled 4f states too high, so the real gap may be much wider than r²SCAN's.", "With spin–orbit coupling a gap in r²SCAN+rVV10 is usually too narrow, so it needn't be nearer the real one than the gap without."], "caution": "Some of these results are doubtful; see the notes after them.", "values": {"refractive_index_at_long_wavelengths": 2.69, "electronic_permittivity": 7.26, "refractive_index_at_589_nm": 0.66, "refractive_index_at_589_nm_by_polarisation": {"across c": 0.24, "along c": 1.49}, "birefringence_at_long_wavelengths": 0.43, "birefringence_at_589_nm": 1.246, "abbe_number": null, "onset_of_direct_absorption_at_1_per_μm_eV": 1.1, "onset_above_band_gap_eV": 0.03, "onset_of_direct_absorption_at_10_per_μm_eV": 1.26, "direct_absorption_at_589_nm_per_μm": 40, "efficiency_of_an_ideal_solar_cell_0.5_μm_thick_by_direct_absorption_percent": 25.8}, "structure": {"cell": {"a": 6.244, "c": 4.91}, "sites": [["Yb", "1a", 0, 0, 0], ["Re", "2d", "1/3", "2/3", 0.3462], ["O", "2d", "1/3", "2/3", 0.695], ["O", "6i", 0.1795, 0.8205, 0.2403]], "relaxed_in": "r²SCAN+rVV10", "starting_structure": "a calculated one from the Open Quantum Materials Database"}, "ground_state": {"method": "r²SCAN+rVV10", "program": "dft", "energy_above_hull_meV_per_atom": 16, "magnetic_order": "none"}, "notes_on_the_results": {"notes": ["The shift to HSE06's gap, of 0.82 eV, is probably set by d or f levels. It would then be false for the other transitions, and this spectrum far from the real one.", "Every transition is moved up by 0.82 eV, which makes the least direct gap 1.10 eV, as in HSE06. The band gap in HSE06 is 1.07 eV, and without phonons nothing is absorbed between the two.", "The transition across r²SCAN+rVV10's least direct gap, at A, is weak: its Kane energy 2|p|²/m is 0.05 eV, as a mean over polarisations (0.08 across c and 0.00 along c). That is summed over the 2 transitions within about 0.03 eV of the lowest. No transition at that point up to 3.0 eV higher has a mean Kane energy of 1 eV.", "The polarisations' onsets lie close together: their spread, from where one reaches 1 per μm to where all do, is 0.04 eV.", "Up to 8 eV, the mean ε₂, smoothed by 0.1 eV, has 5 peaks, of which the lowest in energy and the most prominent are 12 at 1.5 eV, 2.4 at 3.2 eV, 9.2 at 6.1 eV and 3.8 at 7.4 eV.", "Light of 589 nm lies above the direct gap, so the index there is the real part of a complex one, which we haven't tested and which can change fast with the wavelength. The mean index doesn't rise from 656 nm to 486, where it is 2.42 and 1.62, so it has no Abbe number.", "The mean indices, the absorption, its onsets and the efficiency are from n and k averaged over the three principal polarisations, whose permittivities are the eigenvalues of the complex tensor. The electronic permittivity is the mean of those eigenvalues in the static limit, and so needn't be the mean index squared. At 589 nm the three polarisations have indices of 0.24, 0.24 and 1.49, and coefficients 4πk/λ of 43, 43 and 33 per μm. Where the polarisations differ much, a real film or powder can be far from their mean, depending on its grains' size and orientation. For the first and second polarisations, ε₁ is negative, and a flat face would reflect 83% of the light, so the coefficient says how fast light dies away inside the crystal, and not how much of a beam is absorbed. Strong transitions at lower photon energies push at least one polarisation's ε₁ near or below zero there. Local fields and those transitions' lifetimes would move and weaken that resonance, so the values at this wavelength are only rough.", "Sunlight (AM1.5G) offers 44.9 mA/cm² above the band gap of 1.07 eV, of which a film 500 nm thick on a mirror, with no reflection at its front, absorbs 36.2. With only the radiative loss of a perfect absorber with that gap, a film's efficiency would be 25.8%. That is as uncertain as the absorption near the edge.", "At photon energies where a polarisation has a negative ε₁ and an ε₂ under 0.05, it reflects light and hardly absorbs it, so its k counts as zero in the absorption, the onsets and the efficiency.", "The shift exceeds the gap that it corrects, so the strength of the absorption near the edge is uncertain. Local fields would lower the index and the absorption most for light polarised perpendicular to its layers. In our tests on four layered semiconductors, that index less the one within the layers was 0.2 to 0.6 too high, so a large birefringence may be half the real one, and a small one many times too small or of the wrong sign. If p, d or f levels of Re form a band edge, spin–orbit coupling mixes them, which can brighten a weak or forbidden transition, though not one that parity forbids. r²SCAN+rVV10 misplaces the f levels of Yb, so the transitions from or to them are unreliable.", "Spin–orbit coupling, which is left out, narrows the least direct gap by 0.51 eV, and may move the onsets by as much. A solar cell's efficiency could be far from this one.", "The remaining notes are on the crystal's structure and ground state.", "The crystal's relaxation began in space group P-3 with 11 atoms in the primitive cell, and ended within 0.03 Å of the higher symmetry of space group P-3m1."]}, "run_times": {"this_property": ["HSE06 single point with band energies (11 atoms, 150 k-points, bands at 6 k-points): 1.9 min on 16 vCPUs (AMD EPYC).", "r²SCAN+rVV10 single point with independent-particle optics (11 atoms, 243 k-points, 102 bands, k·p interpolation between the k-points): 33 s on 4 vCPUs (AMD EPYC).", "r²SCAN+rVV10 single point with independent-particle optics (11 atoms, 243 k-points, 1 k-point for the optics, 29 empty bands): 24 s on 4 vCPUs (AMD EPYC).", "Together these used 33 vCPU-minutes."]}}